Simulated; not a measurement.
{"formula": "Bi2Au5F21", "space_group": "P-1", "property": "electric field gradients and quadrupole couplings", "method": {"name": "r²SCAN", "program": "dft", "known_error": "These runs use's own PAW data, which differ from the ground state's."}, "notes": ["Spin–orbit coupling is left out, which can move the gradients at and beside Bi and Au. In our tests it moved some heavy elements' by next to nothing, and Bi's in Bi₂Se₃ by over half.", "The remaining notes are on the crystal's structure and ground state.", "Without spin–orbit coupling, the gap in r²SCAN of a compound of Pb, Bi or Po can be far wider than the real one, as it is in PbTe and Bi₂Te₃.", "With spin–orbit coupling a gap in r²SCAN is usually too narrow, so it needn't be nearer the real one than the gap without."], "caution": "The crystal's structure or ground state is in some doubt; see the notes after the results.", "structure": {"cell": {"a": 7.957, "b": 9.154, "c": 12.021, "alpha": 89.27, "beta": 87.03, "gamma": 86.69}, "sites": [["Bi", "2i", 0.169, 0.1816, -0.0022], ["Bi", "2i", 0.1851, 0.313, 0.4929], ["Au", "2i", 0.0565, 0.5083, 0.7857], ["Au", "2i", 0.0619, 0.9795, 0.7021], ["Au", "2i", 0.3088, 0.7217, 0.4035], ["Au", "2i", 0.3327, 0.7764, 0.0938], ["Au", "2i", 0.4582, 0.7499, 0.7622], ["F", "1a", 0, 0, 0], ["F", "1g", 0, 0.5, 0.5], ["F", "2i", 0.0076, 0.1387, 0.4179], ["F", "2i", 0.0787, 0.4064, 0.0915], ["F", "2i", 0.0715, 0.7208, 0.3716], ["F", "2i", 0.089, 0.116, 0.19], ["F", "2i", 0.098, 0.3855, 0.3096], ["F", "2i", 0.0996, 0.7318, 0.0721], ["F", "2i", 0.1481, 0.1051, 0.8123], ["F", "2i", 0.2049, 0.424, 0.6667], ["F", "2i", 0.2042, 0.4026, 0.885], ["F", "2i", 0.2108, 0.073, 0.5958], ["F", "2i", 0.2731, 0.7177, 0.8657], ["F", "2i", 0.3081, 0.7368, 0.6442], ["F", "2i", 0.294, 0.9206, 0.357], ["F", "2i", 0.3263, 0.9601, 0.0076], ["F", "2i", 0.3356, 0.5113, 0.4434], ["F", "2i", 0.3491, 0.6009, 0.1804], ["F", "2i", 0.3599, 0.2109, 0.3466], ["F", "2i", 0.3953, 0.238, 0.1127], ["F", "2i", 0.437, 0.1852, 0.8799], ["F", "2i", 0.4558, 0.2647, 0.5672]], "relaxed_in": "r²SCAN", "starting_structure": "a guess, made by putting other elements into another crystal's structure, and relaxing or resizing it with learned potentials"}, "values": {"sites": {"Bi1": {"Vzz_1e21_V_per_m2": -20.0, "asymmetry": 0.43, "Vzz_axis": "at 12° to its shortest bond (to F)", "isotope": "209Bi", "quadrupole_coupling_size_MHz": 204, "highest_NQR_line_MHz": 33.4}, "Bi2": {"Vzz_1e21_V_per_m2": -17.6, "asymmetry": 0.27, "Vzz_axis": "at 15° to its shortest bond (to F)", "isotope": "209Bi", "quadrupole_coupling_size_MHz": 179, "highest_NQR_line_MHz": 29.7}, "Au1": {"Vzz_1e21_V_per_m2": -25.8, "asymmetry": 0.24, "isotope": "197Au", "quadrupole_coupling_size_MHz": 341, "highest_NQR_line_MHz": 172}, "Au2": {"Vzz_1e21_V_per_m2": -26.9, "asymmetry": 0.06, "isotope": "197Au", "quadrupole_coupling_size_MHz": 356, "highest_NQR_line_MHz": 178}, "Au3": {"Vzz_1e21_V_per_m2": -26.1, "asymmetry": 0.19, "isotope": "197Au", "quadrupole_coupling_size_MHz": 345, "highest_NQR_line_MHz": 174}, "Au4": {"Vzz_1e21_V_per_m2": -21.2, "asymmetry": 0.22, "isotope": "197Au", "quadrupole_coupling_size_MHz": 281, "highest_NQR_line_MHz": 141}, "Au5": {"Vzz_1e21_V_per_m2": -15.0, "asymmetry": 0.11, "isotope": "197Au", "quadrupole_coupling_size_MHz": 198, "highest_NQR_line_MHz": 99.3}, "F1": {"Vzz_1e21_V_per_m2": 13.5, "asymmetry": 0.07}, "F2": {"Vzz_1e21_V_per_m2": 13.4, "asymmetry": 0.24}, "F3": {"Vzz_1e21_V_per_m2": 24.2, "asymmetry": 0.07}, "F4": {"Vzz_1e21_V_per_m2": 23.8, "asymmetry": 0.15}, "F5": {"Vzz_1e21_V_per_m2": 21.6, "asymmetry": 0.21}, "F6": {"Vzz_1e21_V_per_m2": 23.3, "asymmetry": 0.05}, "F7": {"Vzz_1e21_V_per_m2": 24.0, "asymmetry": 0.06}, "F8": {"Vzz_1e21_V_per_m2": 22.4, "asymmetry": 0.11}, "F9": {"Vzz_1e21_V_per_m2": 23.7, "asymmetry": 0.05}, "F10": {"Vzz_1e21_V_per_m2": 22.2, "asymmetry": 0.17}, "F11": {"Vzz_1e21_V_per_m2": 23.0, "asymmetry": 0.24}, "F12": {"Vzz_1e21_V_per_m2": 24.2, "asymmetry": 0.18}, "F13": {"Vzz_1e21_V_per_m2": 24.6, "asymmetry": 0.03}, "F14": {"Vzz_1e21_V_per_m2": 25.7, "asymmetry": 0.04}, "F15": {"Vzz_1e21_V_per_m2": 27.7, "asymmetry": 0.02}, "F16": {"Vzz_1e21_V_per_m2": 20.9, "asymmetry": 0.23}, "F17": {"Vzz_1e21_V_per_m2": 20.3, "asymmetry": 0.15}, "F18": {"Vzz_1e21_V_per_m2": 26.9, "asymmetry": 0.07}, "F19": {"Vzz_1e21_V_per_m2": 21.9, "asymmetry": 0.18}, "F20": {"Vzz_1e21_V_per_m2": 22.2, "asymmetry": 0.06}, "F21": {"Vzz_1e21_V_per_m2": 23.7, "asymmetry": 0.2}, "F22": {"Vzz_1e21_V_per_m2": 24.3, "asymmetry": 0.03}}}, "ground_state": {"method": "r²SCAN", "program": "dft", "energy_above_hull_meV_per_atom": 0, "magnetic_order": "none"}, "notes_on_the_results": {"notes": ["The gradients are for atoms at rest. Vzz is the tensor's principal value of largest size. A coupling is the size of eQVzz/h, for the isotope's tabulated quadrupole moment Q (Stone, IAEA, INDC(NDS)-0833, 2021, and for Bi arXiv:2503.19488). A site's number counts its element's sites in the structure's order.", "By Löwdin's projections in the DFT code, Bi1's p orbital along the axis of Vzz holds 0.41 electrons, and the two across it 0.38 each on average; Bi2's p orbital along the axis of Vzz holds 0.41 electrons, and the two across it 0.38 each on average. These counts move charge from anions to cations, so they compare only between sites with like neighbours, and to about 0.03 electron. In our tests an imbalance of under 0.2 electron followed the gradient poorly.", "The gradient at Au1, Au2, Au3, Au4 and Au5 is less sure than the known error says. Those of linear gold(I) were 11 to 38% too small, and those of square-planar gold(III) up to 1.9 mm/s off, most of all where the measured one is near zero.", "The remaining notes are on the crystal's structure and ground state.", "The ground state's band edges weren't searched for again with spin–orbit coupling, so its gap with that may be too wide."]}, "run_times": {"this_property": ["r²SCAN single point with electric field gradients (56 atoms, 48 k-points): 30 s on 16 vCPUs (Intel Xeon).", "r²SCAN single point (56 atoms, 48 k-points): 49 s on 16 vCPUs (AMD EPYC).", "Together these used 21 vCPU-minutes."]}}